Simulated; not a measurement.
{"title": "Cl* + H* → HCl(g), at neighbouring atoms of two dimers in one row (Ge–Cl and Ge–H) on Ge(001)-2×1, strained by +1.5% in its plane", "sort": "recombinative desorption", "process": "epitaxy on Ge from the vapour, or its doping, pretreatment or contamination", "equation": "Cl* + H* → HCl(g)", "surface": "Ge(001)-2×1, strained by +1.5% in its plane: rows of dimers, eight to a cell. It is clean but for the reacting site. The site is neighbouring atoms of two dimers in one row (Ge and Ge), of which the first bears Cl and the second H. In the equation, * marks a group on the surface.", "series": [{"series": "recombinative desorption, as the strain changes (reaction: Cl* + H* → HCl(g); crystal: Ge; face: (001)-2×1; cover of the other sites: none; at neighbouring atoms of two dimers in one row (Ge–Cl and Ge–H))", "what_changes": "the strain", "here": "strained by +1.5% in its plane"}, {"series": "recombinative desorption, as the crystal changes (reaction: Cl* + H* → HCl(g); face: (001)-2×1; cover of the other sites: none; site: neighbouring atoms of two dimers in one row; strain: strained by +1.5% in its plane)", "what_changes": "the crystal", "here": "Ge, at neighbouring atoms of two dimers in one row (Ge–Cl and Ge–H)"}, {"series": "recombinative desorption, as the reaction changes (crystal: Ge; face: (001)-2×1; cover of the other sites: none; site: neighbouring atoms of two dimers in one row; strain: strained by +1.5% in its plane)", "what_changes": "the reaction", "here": "Cl* + H* → HCl(g), at neighbouring atoms of two dimers in one row (Ge–Cl and Ge–H)"}, {"series": "recombinative desorption, as the site changes (reaction: Cl* + H* → HCl(g); crystal: Ge; face: (001)-2×1; cover of the other sites: none; strain: strained by +1.5% in its plane)", "what_changes": "the site", "here": "at neighbouring atoms of two dimers in one row (Ge–Cl and Ge–H)"}, {"series": "recombinative desorption, as the cover of the other sites changes (reaction: Cl* + H* → HCl(g); crystal: Ge; face: (001)-2×1; strain: strained by +1.5% in its plane; at neighbouring atoms of two dimers in one row (Ge–Cl and Ge–H))", "what_changes": "the cover of the other sites", "here": "none"}], "method": {"slab": "The slab has 7 atomic layers, and was built, before its strain, at the bulk's r²SCAN+rVV10 lattice constants. Its lowest two layers are held, as is the underside's ending of H. The top's reconstruction and cover were chosen, and weren't tested against others. For this record DFT relaxed all but the 64 held atoms of the slab's 146 (Ge₁₁₂H₃₃Cl), in a periodic cell of 16.24 by 16.24 Å at 90° (2.64 nm²) that is 25 Å high.", "dft": "Plane-wave PAW DFT in our DFT code, with a cutoff of 510 eV (around which the plane waves fade out), the single k-point (0.25, 0.25), Gaussian smearing of 0.02 eV and a dipole correction. Each gas is one molecule in a box, at the same cutoff. Structures were converged on r²SCAN+rVV10's own forces, to 0.03 eV/Å unless a doubt says otherwise, by our optimiser, in which a learned potential only chooses the next point. Each energy is then a single point with a search for lower electronic states, magnetic ones included. The values in HSE06-D3(BJ), rev-vdW-DF2 and RPBE are such single points on r²SCAN+rVV10's structures, and not those methods' own minima or saddles. RPBE has no dispersion term, so can put a state that dispersion binds, as it does a large adsorbed molecule, far too high.", "search": "Paths were searched with the potential PET-MAD (PET-MAD-S 1.6, learned from r²SCAN without spin), with D3(BJ) added. From 1 choice of reacting atoms it relaxed 95 poses with the bonds half made, tried to climb from 1 of them to saddles, and drove the bonds from 10 other starts, and found 11 paths, repeats included. One of the lowest paths was then tried in DFT. Each saddle has a negative curvature in DFT, and was followed down on both sides. A lower path, or another reaction altogether, may exist.", "zero_point_terms": "They are harmonic, from the vibrations of 9 atoms at and around the reacting bonds, with all the others held. Each is for r²SCAN+rVV10's own states, and needn't suit a method whose value is between others."}, "known_errors": ["This sort of step missed our check against measurements. Against 6 measured barriers to the desorption of H₂ from Si, Ge and diamond, and of HCl and HBr from Ge, with zero-point terms added and the lowest of our mechanisms for each, r²SCAN+rVV10 was off by 0.33 eV on average (15% of their mean size), and too high in 4. On the same structures the error was 0.34 eV (15%) in HSE06-D3(BJ), 0.43 eV (19%) in rev-vdW-DF2, 0.49 eV (21%) in RPBE. Of 8 differences over 0.3 eV between those cases, r²SCAN+rVV10 had the right sign in 8, and was off by 0.63 eV (39%) on average. Most of the references rest on desorption peaks with an assumed prefactor, and are uncertain by about 15%. The largest misses, on diamond, are each for one mechanism. ", "In 94 random steps of this kind, a second search with two to four times the tries found a path more than 0.1 eV lower, or one with no barrier, in 6, where barriers averaged 1.0 eV. Six slower ones hadn't ended, and neither search can find a mechanism that wasn't among its routes.", "On our structures, mostly of non-metals, VASP's single points repeated 133 of r²SCAN+rVV10's barriers to 0.008 eV on average (1% of their mean size), and 159 reaction energies to 0.012 eV (1%). A finer k-mesh moved such values by under 0.01 eV on average (under 1%), and by 0.17 eV at most.", "Energies are electronic ones, extrapolated to no smearing, with no zero-point, thermal or entropy terms and no spin–orbit coupling. They hold for this slab and coverage, and the slab's size wasn't varied for this case."], "reacting_bonds": {"site_and_mechanism": "the two groups join and leave", "bonds_to_form": ["Cl146–H145"], "bonds_to_break": ["Ge15–H145"], "bonds_free_to_break_or_stay": ["Ge11–Cl146"]}, "outcome": "One saddle was found on the path. The path's largest rise is from the surface before the step to the products apart.", "values": [{"quantity": "barrier", "definition": "The energy of the saddle less that of the surface before the step.", "eV": {"r²SCAN+rVV10": 1.43, "HSE06-D3(BJ)": 1.42, "rev-vdW-DF2": 1.2, "RPBE": 1.24}, "agreement": "The slab's 3 methods with dispersion span 0.23 eV, or 16% of r²SCAN+rVV10's value.", "zero_point_term_to_add_eV": {"r²SCAN+rVV10": -0.07}}, {"quantity": "reverse barrier", "definition": "The energy of the saddle less that of the path's end.", "eV": {"r²SCAN+rVV10": 0.01, "HSE06-D3(BJ)": 0.07, "rev-vdW-DF2": 0.04, "RPBE": 0.07}, "agreement": "The slab's 3 methods with dispersion span 0.06 eV.", "zero_point_term_to_add_eV": {"r²SCAN+rVV10": -0.05}}, {"quantity": "largest rise", "definition": "Each method's own largest rise from one state to a later one, between the reactants and the products, among the states that it calculated. In r²SCAN+rVV10 it's from the surface before the step to the products apart.", "eV": {"r²SCAN+rVV10": 1.81, "HSE06-D3(BJ)": 1.73, "rev-vdW-DF2": 1.48, "RPBE": 1.24}, "agreement": "The slab's 3 methods with dispersion span 0.33 eV, or 18% of r²SCAN+rVV10's value.", "zero_point_term_to_add_eV": {"r²SCAN+rVV10": -0.05}}, {"quantity": "reaction energy", "definition": "The energy of the products apart less that of the surface before the step. It's negative where the step releases energy. The surface after is the lowest of 3 relaxed forms.", "eV": {"r²SCAN+rVV10": 1.81, "HSE06-D3(BJ)": 1.73, "rev-vdW-DF2": 1.48, "RPBE": 1.17}, "agreement": "The slab's 3 methods with dispersion agree on the sign, and span 0.33 eV, or 18% of r²SCAN+rVV10's value. RPBE, without dispersion, has the same sign as r²SCAN+rVV10.", "zero_point_term_to_add_eV": {"r²SCAN+rVV10": -0.05}}, {"quantity": "reaction energy before anything leaves", "definition": "The energy of the path's end less that of the surface before the step.", "eV": {"r²SCAN+rVV10": 1.42, "HSE06-D3(BJ)": 1.35, "rev-vdW-DF2": 1.16, "RPBE": 1.17}, "agreement": "The slab's 3 methods with dispersion agree on the sign, and span 0.26 eV, or 18% of r²SCAN+rVV10's value. RPBE, without dispersion, has the same sign as r²SCAN+rVV10.", "zero_point_term_to_add_eV": {"r²SCAN+rVV10": -0.03}}, {"quantity": "desorption energy of what leaves", "definition": "The energy of the products apart less that of the path's end. It includes the surface's relaxation afterwards, and no barrier to it was searched for.", "eV": {"r²SCAN+rVV10": 0.38, "HSE06-D3(BJ)": 0.38, "rev-vdW-DF2": 0.32, "RPBE": 0.0}, "agreement": "The slab's 3 methods with dispersion agree on the sign, and span 0.06 eV, or 16% of r²SCAN+rVV10's value.", "zero_point_term_to_add_eV": {"r²SCAN+rVV10": -0.03}}], "rate_constants": {"about": "log₁₀ of rates in s⁻¹ over one saddle at one site, by harmonic transition-state theory. Each takes its method's energies, and r²SCAN+rVV10's quantum vibrations of the atoms that the zero-point terms cover, with those under 50 cm⁻¹ raised to that. The spread is that of the methods with dispersion. It isn't the whole error, since tunnelling, other paths, anharmonic motion and the other atoms' entropy are left out. None is given where a barrier is too low for the theory, or from a molecule that the method binds by under 3kT. They haven't been checked against measurements, and aren't rates of growth or etching.", "tables": [{"of": "From the surface before the step over the saddle. The products lie above this saddle, so the whole step can be far slower.", "rates": [{"celsius": 300, "log10_per_second": {"r²SCAN+rVV10": 0.7, "HSE06-D3(BJ)": 0.9, "rev-vdW-DF2": 2.8, "RPBE": 2.4}, "spread_in_decades": 2.1}, {"celsius": 400, "log10_per_second": {"r²SCAN+rVV10": 2.5, "HSE06-D3(BJ)": 2.6, "rev-vdW-DF2": 4.3, "RPBE": 4.0}, "spread_in_decades": 1.8}, {"celsius": 500, "log10_per_second": {"r²SCAN+rVV10": 3.9, "HSE06-D3(BJ)": 4.0, "rev-vdW-DF2": 5.4, "RPBE": 5.1}, "spread_in_decades": 1.5}]}]}, "states": {"about": "All of these are r²SCAN+rVV10's, unless a key names another method. An atom's number is its place in the cell, and a bonded neighbour is any atom within about 1.3 times the sum of the covalent radii, which at a saddle can be a mere contact. Energies count from the surface before the step, with any arriving gas far away. An imaginary wavenumber is from DFT's curvature along a direction that the optimiser's model gave, so its size is a lower limit. Stiff vibrations are the harmonic ones above 1300 cm⁻¹, of the atoms around the reacting bonds alone. Bader's charges are left out where their basins were doubtful, and on a slab with covalent bonds between like atoms, where their signs can mislead. Löwdin's are on another scale, and are too positive by the electrons that their orbitals miss, as their mean shows. A slab's gap and edges are those of the whole thin slab at its k-points, surface states and underside included, so they aren't the material's own. Those points omit Γ, so they can overstate even the slab's gap, and serve only to compare states. Where a molecule has no bound empty level, its LUMO is a state of its box. The dipole is the whole cell's, and is positive where its positive end is on top.", "in_order": [{"state": "the surface before the step", "is": "a minimum", "energy_eV": 0.0, "lengths_Å": {"Cl146–H145": 4.14, "Ge15–H145": 1.54, "Ge11–Cl146": 2.21}, "stiff_vibrations_per_cm": [2061], "bonded_neighbours_Å": {"Ge11": "Cl146 2.21, Ge27 2.48, Ge23 2.49, Ge12 2.59", "Ge15": "H145 1.54, Ge27 2.46, Ge31 2.47, Ge16 2.51", "H145": "Ge15 1.54", "Cl146": "Ge11 2.21"}, "loewdin_charges_e": {"Ge11": 0.28, "Ge15": 0.11, "H145": 0.0, "Cl146": -0.29, "mean of all atoms": 0.03}, "gap_eV": {"r²SCAN+rVV10": 0.65, "HSE06-D3(BJ)": 0.99}, "band_edges_from_the_vacuum_eV": {"r²SCAN+rVV10": {"highest_filled": -5.28, "lowest_empty": -4.63}, "HSE06-D3(BJ)": {"highest_filled": -5.38, "lowest_empty": -4.39}}, "dipole_e_Å": -0.32}, {"state": "the path's start", "is": "a minimum", "energy_eV": 0.0, "lengths_Å": {"Cl146–H145": 4.14, "Ge15–H145": 1.54, "Ge11–Cl146": 2.21}}, {"state": "the saddle", "is": "a saddle", "energy_eV": 1.43, "lengths_Å": {"Cl146–H145": 1.46, "Ge15–H145": 2.02, "Ge11–Cl146": 2.61}, "angles_deg": {"Ge15–H145–Cl146": 160, "Ge11–Cl146–H145": 91}, "imaginary_wavenumber_per_cm": 144, "bonded_neighbours_Å": {"Ge11": "Ge27 2.47, Ge23 2.51, Ge12 2.58, Cl146 2.61", "Ge15": "Ge27 2.50, Ge16 2.51, Ge31 2.52", "H145": "Cl146 1.46", "Cl146": "H145 1.46, Ge11 2.61"}, "loewdin_charges_e": {"Ge11": 0.21, "Ge15": -0.13, "H145": 0.17, "Cl146": -0.12, "mean of all atoms": 0.03}, "gap_eV": {"r²SCAN+rVV10": 0.65, "HSE06-D3(BJ)": 1.0}, "dipole_e_Å": -0.12}, {"state": "the path's end", "is": "a minimum", "energy_eV": 1.42, "lengths_Å": {"Cl146–H145": 1.35, "Ge15–H145": 2.33, "Ge11–Cl146": 2.79}, "stiff_vibrations_per_cm": [2024], "bonded_neighbours_Å": {"Ge11": "Ge27 2.47, Ge23 2.49, Ge12 2.57", "Ge15": "Ge16 2.52, Ge27 2.52, Ge31 2.53", "H145": "Cl146 1.35", "Cl146": "H145 1.35"}, "loewdin_charges_e": {"Ge11": 0.21, "Ge15": -0.17, "H145": 0.22, "Cl146": -0.1, "mean of all atoms": 0.03}, "gap_eV": {"r²SCAN+rVV10": 0.65, "HSE06-D3(BJ)": 0.99}, "dipole_e_Å": -0.08}, {"state": "the surface after the step", "is": "a minimum", "bonded_neighbours_Å": {"Ge11": "Ge12 2.54, Ge23 2.54, Ge27 2.54", "Ge15": "Ge27 2.46, Ge31 2.46, Ge16 2.54"}, "loewdin_charges_e": {"Ge11": -0.09, "Ge15": 0.2, "mean of all atoms": 0.03}, "gap_eV": {"r²SCAN+rVV10": 0.63, "HSE06-D3(BJ)": 0.97}, "band_edges_from_the_vacuum_eV": {"r²SCAN+rVV10": {"highest_filled": -5.13, "lowest_empty": -4.51}, "HSE06-D3(BJ)": {"highest_filled": -5.22, "lowest_empty": -4.25}}, "dipole_e_Å": -0.1}, {"state": "the leaving gas", "is": "a molecule of HCl", "lengths_Å": {"Cl146–H145": 1.28}, "stiff_vibrations_per_cm": [2973], "bonded_neighbours_Å": {"H145": "Cl146 1.28", "Cl146": "H145 1.28"}, "loewdin_charges_e": {"H145": 0.28, "Cl146": -0.19, "mean of all atoms": 0.05}, "homo_lumo_gap_eV": {"r²SCAN+rVV10": 7.77, "HSE06-D3(BJ)": 8.29}}]}, "structures": {"about": "Positions in Å of the reacting groups and the atoms that hold them, with the vacuum along +z. The slab is periodic in its plane, so two bonded atoms may be printed a cell apart. The minima and saddles are r²SCAN+rVV10's.", "the path's start": "Ge11 8.98 8.09 15.21; Ge12 11.53 8.12 15.69; Ge15 8.88 12.17 15.16; Ge16 11.36 12.17 14.79; Ge23 8.24 6.01 14.05; Ge27 8.21 10.11 13.99; Ge31 8.19 14.21 13.97; H145 8.56 12.21 16.66; Cl146 7.99 8.15 17.18", "the saddle": "Ge11 9.06 8.20 14.97; Ge12 11.55 8.15 15.67; Ge15 8.81 12.07 15.46; Ge16 11.22 12.16 14.79; Ge23 8.21 6.01 14.11; Ge27 8.27 10.25 13.83; Ge31 8.19 14.09 14.07; H145 8.38 10.54 16.72; Cl146 8.19 9.19 17.22", "the path's end": "Ge11 9.08 8.16 14.91; Ge12 11.54 8.14 15.66; Ge15 8.79 12.11 15.53; Ge16 11.20 12.17 14.79; Ge23 8.21 5.98 14.08; Ge27 8.25 10.26 13.90; Ge31 8.20 14.08 14.06; H145 8.28 10.31 16.91; Cl146 8.09 9.05 17.35"}, "run_times": ["relaxations with the learned potential PET-MAD and D3(BJ) (146 atoms): 49 s on 8 vCPUs (AMD EPYC).", "r²SCAN+rVV10 relaxation in our DFT code, with the learned potential PET-MAD choosing the steps, 9 runs (144 to 148 atoms): 83 to 557 s each on 16 vCPUs (AMD EPYC, Intel Xeon).", "r²SCAN+rVV10 single point in our DFT code, with a search for lower electronic states, 11 runs (144 to 146 atoms): 280 to 1,071 s each on 16 vCPUs (AMD EPYC, Intel Xeon, Intel Xeon 6975P-C).", "search for the step's paths with the learned potential PET-MAD and D3(BJ) (146 atoms): 427 s on 16 vCPUs (AMD EPYC).", "r²SCAN+rVV10 search for saddles and their ends in our DFT code, with the learned potential PET-MAD choosing the steps (146 atoms): 5,953 s on 16 vCPUs (Intel Xeon).", "r²SCAN+rVV10 relaxation of a molecule in our DFT code, with the learned potential PET-MAD choosing the steps (2 atoms): 64 s on 8 vCPUs (Intel Xeon).", "r²SCAN+rVV10 single point of a molecule in our DFT code, with a search for lower electronic states (2 atoms): 47 s on 8 vCPUs (Intel Xeon).", "rev-vdW-DF2 single point of a molecule in our DFT code, with a search for lower electronic states (2 atoms): 28 s on 8 vCPUs (AMD EPYC 9755).", "RPBE single point of a molecule in our DFT code, with a search for lower electronic states (2 atoms): 10 s on 8 vCPUs (AMD EPYC 9755).", "HSE06-D3(BJ) single point of a molecule in our DFT code, with a search for lower electronic states (2 atoms): 22 s on 8 vCPUs (AMD EPYC 9755).", "rev-vdW-DF2 single point in our DFT code, with a search for lower electronic states (146 atoms): 163 s on 16 vCPUs (AMD EPYC).", "RPBE single point in our DFT code, with a search for lower electronic states (146 atoms): 187 s on 16 vCPUs (Intel Xeon).", "a run of our DFT code that needed more memory, 2 runs (144 to 146 atoms): 574 to 664 s each on 16 vCPUs (Intel Xeon).", "HSE06-D3(BJ) single point in our DFT code, with a search for lower electronic states (146 atoms): 1,252 s on 32 vCPUs (AMD EPYC).", "rev-vdW-DF2 single points on 3 structures in our DFT code, with a search for lower electronic states (146 atoms): 637 s on 16 vCPUs (Intel Xeon).", "RPBE single points on 3 structures in our DFT code, with a search for lower electronic states (146 atoms): 1,596 s on 16 vCPUs (Intel Xeon).", "HSE06-D3(BJ) single points on 3 structures in our DFT code, with a search for lower electronic states (146 atoms): 4,634 s on 32 vCPUs (AMD EPYC).", "r²SCAN+rVV10 force constants by finite differences in our DFT code, 4 runs (144 to 146 atoms): 1,480 to 3,144 s each on 16 vCPUs (AMD EPYC, Intel Xeon).", "r²SCAN+rVV10 force constants by finite differences in our DFT code (2 atoms): 61 s on 8 vCPUs (AMD EPYC 9755)."]}